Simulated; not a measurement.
{"formula": "Rb2PdBrCl3", "space_group": "Amm2", "property": "refractive index and optical absorption", "method": {"name": "r²SCAN+rVV10 by independent particles, moved to HSE06's gap, without excitons, local fields, phonons or spin–orbit coupling", "program": "dft", "known_error": "In our tests on 54 crystals with direct gaps over 1.2 eV, it missed the refractive index measured below the gap by 3% on average, while Abbe numbers were about a quarter too high, and absorption near the edge was often only half the measured."}, "notes": ["If this gap lies between the filled and the empty d levels of Pd, excitations within that shell can absorb light far below it.", "The onsets share the error of HSE06's gap. We have no test on such crystals, and in our tests on nine compounds of Pd, Pt or Ir without moments, none an oxide, fluoride or chloride, HSE06 missed the measured gap by 0.3 eV on average, either way.", "Coordinates of k are in the reciprocal axes of the conventional cell.", "The remaining notes are on the crystal's structure and ground state.", "In our tests on compounds of Rh, Ir, Pd, Pt or Au with oxygen or a halogen, the gap in r²SCAN+rVV10 was typically 30 to 50% narrower than HSE06's, which may itself be too wide."], "caution": "Some of these results are doubtful; see the notes after them.", "values": {"refractive_index_at_long_wavelengths": 1.73, "electronic_permittivity": 3.0, "refractive_index_at_589_nm": 1.78, "refractive_index_at_589_nm_by_polarisation": {"along a": 1.62, "along b": 1.83, "along c": 1.87}, "birefringence_at_long_wavelengths": 0.216, "birefringence_at_589_nm": 0.258, "abbe_number": 22, "onset_of_direct_absorption_at_1_per_μm_eV": 4.11, "onset_above_band_gap_eV": 1.19, "onset_of_direct_absorption_at_10_per_μm_eV": 4.29, "direct_absorption_at_589_nm_per_μm": 0, "efficiency_of_an_ideal_solar_cell_0.5_μm_thick_by_direct_absorption_percent": 0.6}, "structure": {"cell": {"a": 4.307, "b": 10.518, "c": 9.992}, "sites": [["Rb", "4d", 0, 0.2399, 0], ["Pd", "2b", 0.5, 0, 0.252], ["Br", "2b", 0.5, 0, 0.4965], ["Cl", "2b", 0.5, 0, 0.0181], ["Cl", "4e", 0.5, 0.2204, 0.2514]], "relaxed_in": "r²SCAN+rVV10", "starting_structure": "a calculated one from the Open Quantum Materials Database"}, "ground_state": {"method": "r²SCAN+rVV10", "program": "dft", "energy_above_hull_meV_per_atom": 1, "magnetic_order": "none"}, "notes_on_the_results": {"notes": ["Every transition is moved up by 1.25 eV, which makes the least direct gap 2.92 eV, as in HSE06. That is also its band gap.", "The transition across r²SCAN+rVV10's least direct gap, at the zone-boundary point k = (0, 1, 0), is forbidden or nearly so: its Kane energy 2|p|²/m is under 0.01 eV. The first transition at that point whose mean Kane energy is 1 eV or more lies 1.85 eV higher.", "Direct absorption that is under 1 per μm, but can still matter in a thick piece, begins at the least direct gap of 2.92 eV.", "Some polarisation reaches 1 per μm at 3.64 eV, and at 6.09 eV all of them do, a spread of 2.45 eV. By axis, it is first reached at 6.09 eV along a, 3.64 eV along b and 4.14 eV along c. In between, the strongest absorption falls back to 0.01 per μm, at 4.48 eV.", "Up to 10 eV, the mean ε₂, smoothed by 0.1 eV, has peaks of 0.65 at 4.3 eV, 3.5 at 4.8 eV and 3.6 at 5.9 eV.", "Sunlight (AM1.5G) offers 2.3 mA/cm² above the band gap of 2.92 eV, of which a film 500 nm thick on a mirror, with no reflection at its front, absorbs 0.2. With only the radiative loss of a perfect absorber with that gap, a film's efficiency would be 0.6%.", "Spin–orbit coupling, which is left out, narrows the band gap by 0.07 eV, and may move the onsets by as much."]}, "run_times": {"this_property": ["HSE06 single point with band energies (7 atoms, 54 k-points, bands at 6 k-points): 18 s on 16 vCPUs (Intel Xeon).", "r²SCAN+rVV10 single point with independent-particle optics (7 atoms, 72 k-points, 36-point k-mesh for the optics, 77 bands, k·p interpolation between the k-points): 57 s on 4 vCPUs (Intel Xeon).", "r²SCAN+rVV10 single point with independent-particle optics (7 atoms, 72 k-points, 1 k-point for the optics, 20 empty bands): 41 s on 4 vCPUs (Intel Xeon).", "Together these used 11 vCPU-minutes."]}}